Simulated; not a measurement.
{"formula": "Gd3Ga5O12", "space_group": "Ia-3d", "property": "relaxed structure and ground state", "method": {"name": "PBEsol", "program": "VASP 6.6.1", "in_general": "The crystal is relaxed with density functional theory in VASP, a plane-wave PAW code, using PBEsol, a GGA functional, with spin. DFT starts from a learned potential's guess (PET-MAD or PET-OMat) where that lies near the starting structure, and from the starting structure too where the guess goes far. A few collinear magnetic orders are tried wherever a moment survives, and the relaxation keeps the starting symmetry unless such an order lowers it. All this is at 0 K, for perfectly ordered crystals, without zero-point energy, spin–orbit coupling, a Hubbard U or long-range dispersion forces. VASP gives the energies, forces and stresses, and our own optimiser moves the atoms and the cell, with the stress corrected for the finite cutoff."}, "structure": {"cell": {"a": 12.358}, "sites": [["Gd", "24c", 0.125, 0, 0.25], ["Ga", "16a", 0, 0, 0], ["Ga", "24d", 0.375, 0, 0.25], ["O", "96h", 0.0279, 0.0551, 0.6495]], "relaxed_in": "PBEsol", "starting_structure": "a measured one from the Crystallography Open Database", "before_relaxation": {"space_group": "Ia-3d", "cell": {"a": 12.383}, "sites": [["Gd", "24c", 0.125, 0, 0.25], ["Ga", "16a", 0, 0, 0], ["Ga", "24d", 0.375, 0, 0.25], ["O", "96h", 0.0289, 0.0542, 0.6494]]}}, "values": {"volume_Å3_per_atom": 11.79, "density_g_per_cm3": 7.13, "formation_energy_eV_per_atom": -2.592, "band_gap_eV": 3.25, "least_direct_gap_eV": 3.25, "magnetic_order": "antiferromagnetic", "net_spin_moment_μB_per_formula_unit": 0.0, "largest_atomic_spin_moment_μB": 6.82}, "measured": ["Measured at an unlisted temperature: a = 12.383 Å (Sawada, Journal of Solid State Chemistry, 1997; COD 9013458). The relaxed volume is 0.6% smaller. In the measured cell, the relaxed fractional coordinates put every atom within 0.02 Å of its measured place."], "notes_on_the_results": {"notes": ["Relaxed Gd₃Ga₅O₁₂: space group Ia-3d, 80 atoms in the primitive cell, 11.79 Å³ per atom, 7.13 g/cm³", "Neighbours: Gd has 8 O (4 at 2.36 and 4 at 2.45 Å). Ga1 has 6 O at 2.00 Å [GaO₆ octahedron, angles 84 to 96°]. Ga2 has 4 O at 1.86 Å [GaO₄ tetrahedron, angles 99 to 115°]. O has 2 Ga at 1.86 and 2.00 Å (127° apart) and 2 Gd at 2.36 and 2.45 Å. The shortest Gd–Ga distance is 3.09 Å, Ga–Ga 3.45 Å and Gd–Gd 3.78 Å.", "Formation energy: −2.592 eV per atom, from hcp Gd (space group P6_3/mmc, antiferromagnetic in PBEsol, unlike the real metal), α-Ga (space group Cmce) and O₂ molecules.", "Magnetism: antiferromagnetic, with no net moment. Spins are opposed in half of the Gd–Gd pairs at 3.78 Å. The spins form alternating (111) layers, 1.8 Å apart. The moments within atomic spheres, whose radii are about 0.4 of each atom's shortest bond and so grow with it, are Gd ±6.82 μB. A doubled cell would be over our limit of 80 atoms, so spins that are one cell apart were parallel in every start.", "This is the lowest state found from four collinear starts. On the structure relaxed from parallel spins, rougher runs with fewer k-points give the states these energies in meV per Gd, by the share of Gd–Gd pairs that are opposed: this order (half at 3.78 Å, half at 5.78 Å and none at 6.18 Å), −0.8; half at 3.78 Å, half at 5.78 Å and all at 6.18 Å, −0.8; none at 3.78 Å, all at 5.78 Å and all at 6.18 Å, −0.1; parallel, 0. With the full k-points, and relaxed only where that promised a gain, this state lies 0.8 meV per Gd below parallel spins. Relaxing this order promised next to no gain, so its structure is the one to which the parallel start relaxed.", "Band gap (PBEsol): 3.25 eV, direct, at Γ."]}, "run_times": {"this_calculation": ["The learned potential PET-OMat, first guess at the structure, which DFT may not use (80 atoms): 6 s on 4 vCPUs (AMD EPYC).", "VASP, PBEsol single point, 7 runs (80 atoms, spin-polarised): from 9.1 min (2×2×2 k-mesh, light settings) to 29 min (3×3×3 k-mesh) on 32 vCPUs, summing to 98 min.", "The learned potential PET-OMat, finite-difference Hessian to precondition DFT's relaxation (80 atoms): 6 s on 4 vCPUs (AMD EPYC).", "VASP, PBEsol relaxation (80 atoms, 2×2×2 k-mesh, spin-polarised, 3 steps): 31 min on 32 vCPUs (AMD EPYC).", "VASP, PBEsol single point with band energies (80 atoms, 3×3×3 k-mesh, bands at 16 k-points, spin-polarised): 65 min on 32 vCPUs (Intel Xeon).", "Together these used 104 vCPU-hours."]}}